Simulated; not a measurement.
{"formula": "Na2Ba3Pd", "space_group": "Cmmm", "property": "plasma frequency and Fermi velocity", "method": {"name": "r²SCAN", "program": "The DFT code and BoltzTraP2 26.3.1", "known_error": "In our tests on 28 metals, its plasma frequencies missed the measured ones by 13% in the median and were mostly too high, most of all in the magnets Fe and FeSn, at 1.7 and 2.6 times the measured."}, "notes": ["BoltzTraP2 interpolated the bands from 336 irreducible k-points. The sums over the Fermi surface are at 300 K, without spin–orbit coupling. The plasma frequency is Drude's, unscreened. All electrons are taken to have one mean free path λ, which isn't calculated. Correlations that make electrons heavier are left out."], "structure": {"cell": {"a": 6.361, "b": 19.983, "c": 4.515}, "sites": [["Na", "4i", 0, 0.2041, 0], ["Ba", "2a", 0, 0, 0], ["Ba", "4j", 0, 0.3886, 0.5], ["Pd", "2b", 0.5, 0, 0]], "relaxed_in": "r²SCAN", "starting_structure": "a calculated one from the Alexandria database"}, "values": {"plasma_frequency_eV": 2.74, "rms_fermi_velocity_1e5_m_per_s": 4.73, "resistivity_times_mean_free_path_1e-16_ohm_m2": 32.5, "lowest_plasma_frequency_eV": 2.22, "highest_plasma_frequency_eV": 3.01, "resistivity_times_mean_free_path_along_best_axis_1e-16_ohm_m2": 28.1, "resistivity_times_mean_free_path_along_worst_axis_1e-16_ohm_m2": 46.2}, "ground_state": {"method": "r²SCAN", "program": "dft", "energy_above_hull_meV_per_atom": 25, "magnetic_order": "none"}, "notes_on_the_results": {"notes": ["The plasma frequency is 3.01 eV along c, 2.93 along a and 2.22 along b, with a root mean square of 2.74. On their own k-mesh, these sums have 0.61 states per eV and atom at the Fermi level.", "The resistivity times λ is 28.1 × 10⁻¹⁶ Ω m² along a, 28.6 along c and 46.2 along b, with a harmonic mean of 32.5."]}, "run_times": {"this_property": ["r²SCAN single point with band energies (6 atoms, 144 k-points, bands at 60 k-points): 11 s on 4 vCPUs (AMD EPYC).", "r²SCAN single point with band energies, 4 runs (6 atoms, 144 k-points): from 6 s (bands at 149 k-points) to 17 s (bands at 336 k-points) on 16 vCPUs, summing to 42 s.", "BoltzTraP2, band interpolation and Boltzmann transport, 3 runs (6 atoms): from 2 s (4 bands, 60 irreducible k-points) to 3 s (4 bands, 336 irreducible k-points) on 4 vCPUs (AMD EPYC), summing to 7 s.", "Together these used 12 vCPU-minutes."]}}